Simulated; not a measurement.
{"material": "amorphous Al₀.₇Ba₀.₃O₁.₃₅ on 4H-SiC", "family": "amorphous insulators on GaN and silicon carbide", "design": {"channel": "4H-SiC", "host": "Al", "guest": "Ba", "share": 0.3, "nitrogen": 0}, "what": "one periodic stack of amorphous Al₀.₇Ba₀.₃O₁.₃₅ and 4H-SiC(0001), with two interfaces", "formula": "Al30Ba13C120H24O70Si120", "method": "Quenched from the melt with the learned potential PET-MAD, and partly relaxed in r²SCAN with the channel's inner planes held. The barriers use this stack's line-up, HSE06 edges for the channel, and dielectric-dependent PBE0 edges for the vibrating glass. The channel is two mirrored halves, whose backs are capped with hydrogen and face each other across a gap.", "check_against_measurements": {"summary": "Barriers for holes were compared with 18 photoemission values from three groups, mostly of simple oxides on GaN. A change of insulator within one group's values was 0.63 eV off, against 1.03 eV for predicting no change, but among the metal oxides alone it was hardly better than predicting no change. Barriers for electrons failed the same check (1.6 eV off, no better than no change), and oxynitrides, the interface's own dipole and the other properties are unchecked.", "properties": {"barrier for holes": {"bar": "missed, with an error in a change of 0.63 eV, where 0.5 was allowed and predicting no change gives 1.03", "least_change_taken_as_resolved": "0.65 eV"}}, "failed": {"barrier for electrons": "an error in a change of 1.63 eV, against a bar of 0.50 and 1.60 for predicting no change"}}, "known_limit": "Against 12 measured cases on GaN and SiC, ten of this method's conduction edges were within about 0.8 eV, as often high as low. MgO's was about 3 eV too low, and that of an oxide of Al and Ti 1.5 eV too high. So a change in the barrier for electrons between insulators was no better than predicting none.", "caveats": ["By our own rule, a cell is partly crystallised if its cations' strongest Bragg peak is over half a perfect crystal's. Glassy ones have 0.15 to 0.4 of it, and some lie between.", "The hybrid's gaps of these glasses can miss those of real films by about 2 eV either way. Silica's is 9.9 eV against a measured 8.9 (Afanas'ev and Stesmans, 2000), and MgO's barriers on GaN are 2.3 eV for holes and 0.1 for electrons, against a measured 1.2 and 2.8 (Supardan and colleagues, 2019)."], "against_photoemission": "This very pair wasn't compared. In the check's Al₂O₃ on 4H-SiC, the insulator's conduction edge over the channel's valence edge is 0.82 eV below one group's measured value, and the barrier for holes is 0.71 eV above one group's measured value. This design may miss by another amount.", "quench_ps": 13.8, "partly_crystallised": false, "strongest_bragg_peak_of_the_cations": 0.193, "barriers_ev": {"electrons": 1.873, "holes": 1.627}, "r2scan_gap_at_one_k_point_ev": 0.927, "largest_force_left_ev_angstrom": 0.127, "structure_from_learned_potential": {"lattice_angstrom": [[9.228, 5.328, 0.0], [-9.228, 5.328, 0.0], [0.0, 0.0, 46.638]], "sites_fractional": [["Si", 0.0062, 0.5047, 0.5886], ["Si", 0.1745, 0.8382, 0.5891], ["Si", 0.0052, 0.0026, 0.5891], ["Si", 0.1615, 0.3348, 0.5885], ["Si", 0.3375, 0.6699, 0.5875], ["Si", 0.3329, 0.1714, 0.5861], ["Si", 0.5041, 0.5063, 0.5866], ["Si", 0.6694, 0.8379, 0.5873], ["Si", 0.5014, 0.0018, 0.5878], ["Si", 0.6678, 0.3344, 0.5874], ["Si", 0.8324, 0.6669, 0.5874], ["Si", 0.8305, 0.171, 0.5885], ["C", 0.1705, 0.671, 0.5745], ["C", 0.336, 0.005, 0.5744], ["C", 0.1666, 0.1699, 0.5743], ["C", 0.3335, 0.4999, 0.5748], ["C", 0.5026, 0.8374, 0.574], ["C", 0.5022, 0.3372, 0.5743], ["C", 0.6684, 0.6706, 0.5732], ["C", 0.8381, 0.0054, 0.5756], ["C", 0.6651, 0.1683, 0.5739], ["C", 0.8356, 0.5007, 0.5751], ["C", 0.0033, 0.8346, 0.5756], ["C", 0.998, 0.3356, 0.5742], ["Si", 0.1671, 0.6674, 0.5339], ["Si", 0.3336, 0.0005, 0.5336], ["Si", 0.1661, 0.1671, 0.5336], ["Si", 0.333, 0.4998, 0.5338], ["Si", 0.5004, 0.8341, 0.5336], ["Si", 0.5004, 0.3339, 0.5333], ["Si", 0.6668, 0.6674, 0.5332], ["Si", 0.8346, 0.0012, 0.5343], ["Si", 0.6664, 0.1669, 0.5335], ["Si", 0.8339, 0.4998, 0.534], ["Si", 0.0007, 0.8336, 0.5343], ["Si", 0.9994, 0.3336, 0.5339], ["C", 0.1667, 0.5, 0.5202], ["C", 0.3333, 0.8333, 0.5202], ["C", 0.1667, 1.0, 0.5202], ["C", 0.3333, 0.3333, 0.5202], ["C", 0.5, 0.6667, 0.5202], ["C", 0.5, 0.1667, 0.5202], ["C", 0.6667, 0.5, 0.5202], ["C", 0.8333, 0.8333, 0.5202], ["C", 0.6667, 1.0, 0.5202], ["C", 0.8333, 0.3333, 0.5202], ["C", 0.0, 0.6667, 0.5202], ["C", 0.0, 0.1667, 0.5202], ["Si", 0.1667, 0.5, 0.4796], ["Si", 0.3333, 0.8333, 0.4796], ["Si", 0.1667, 1.0, 0.4796], ["Si", 0.3333, 0.3333, 0.4796], ["Si", 0.5, 0.6667, 0.4796], ["Si", 0.5, 0.1667, 0.4796], ["Si", 0.6667, 0.5, 0.4796], ["Si", 0.8333, 0.8333, 0.4796], ["Si", 0.6667, 1.0, 0.4796], ["Si", 0.8333, 0.3333, 0.4796], ["Si", 0.0, 0.6667, 0.4796], ["Si", 0.0, 0.1667, 0.4796], ["C", 0.1667, 0.6667, 0.4661], ["C", 0.3333, 0.0, 0.4661], ["C", 0.1667, 0.1667, 0.4661], ["C", 0.3333, 0.5, 0.4661], ["C", 0.5, 0.8333, 0.4661], ["C", 0.5, 0.3333, 0.4661], ["C", 0.6667, 0.6667, 0.4661], ["C", 0.8333, 0.0, 0.4661], ["C", 0.6667, 0.1667, 0.4661], ["C", 0.8333, 0.5, 0.4661], ["C", 0.0, 0.8333, 0.4661], ["C", 0.0, 0.3333, 0.4661], ["Si", 0.1667, 0.6667, 0.4256], ["Si", 0.3333, 0.0, 0.4256], ["Si", 0.1667, 0.1667, 0.4256], ["Si", 0.3333, 0.5, 0.4256], ["Si", 0.5, 0.8333, 0.4256], ["Si", 0.5, 0.3333, 0.4256], ["Si", 0.6667, 0.6667, 0.4256], ["Si", 0.8333, 0.0, 0.4256], ["Si", 0.6667, 0.1667, 0.4256], ["Si", 0.8333, 0.5, 0.4256], ["Si", 0.0, 0.8333, 0.4256], ["Si", 0.0, 0.3333, 0.4256], ["C", 1.0, 0.5, 0.4123], ["C", 0.1667, 0.8333, 0.4123], ["C", 0.0, 0.0, 0.4123], ["C", 0.1667, 0.3333, 0.4123], ["C", 0.3333, 0.6667, 0.4123], ["C", 0.3333, 0.1667, 0.4123], ["C", 0.5, 0.5, 0.4123], ["C", 0.6667, 0.8333, 0.4123], ["C", 0.5, 1.0, 0.4123], ["C", 0.6667, 0.3333, 0.4123], ["C", 0.8333, 0.6667, 0.4123], ["C", 0.8333, 0.1667, 0.4123], ["Si", 1.0, 0.5, 0.3716], ["Si", 0.1667, 0.8333, 0.3716], ["Si", 0.0, 0.0, 0.3716], ["Si", 0.1667, 0.3333, 0.3716], ["Si", 0.3333, 0.6667, 0.3716], ["Si", 0.3333, 0.1667, 0.3716], ["Si", 0.5, 0.5, 0.3716], ["Si", 0.6667, 0.8333, 0.3716], ["Si", 0.5, 1.0, 0.3716], ["Si", 0.6667, 0.3333, 0.3716], ["Si", 0.8333, 0.6667, 0.3716], ["Si", 0.8333, 0.1667, 0.3716], ["C", 0.1667, 0.6667, 0.3581], ["C", 0.3333, 0.0, 0.3581], ["C", 0.1667, 0.1667, 0.3581], ["C", 0.3333, 0.5, 0.3581], ["C", 0.5, 0.8333, 0.3581], ["C", 0.5, 0.3333, 0.3581], ["C", 0.6667, 0.6667, 0.3581], ["C", 0.8333, 0.0, 0.3581], ["C", 0.6667, 0.1667, 0.3581], ["C", 0.8333, 0.5, 0.3581], ["C", 0.0, 0.8333, 0.3581], ["C", 0.0, 0.3333, 0.3581], ["H", 0.1667, 0.6667, 0.3352], ["H", 0.3333, 0.0, 0.3352], ["H", 0.1667, 0.1667, 0.3352], ["H", 0.3333, 0.5, 0.3352], ["H", 0.5, 0.8333, 0.3352], ["H", 0.5, 0.3333, 0.3352], ["H", 0.6667, 0.6667, 0.3352], ["H", 0.8333, 0.0, 0.3352], ["H", 0.6667, 0.1667, 0.3352], ["H", 0.8333, 0.5, 0.3352], ["H", 0.0, 0.8333, 0.3352], ["H", 0.0, 0.3333, 0.3352], ["Si", 0.9993, 0.5012, 0.0075], ["Si", 0.1633, 0.8353, 0.9988], ["Si", 0.0005, 0.0022, 0.0001], ["Si", 0.1682, 0.3345, 0.9992], ["Si", 0.3374, 0.6725, 0.9993], ["Si", 0.3328, 0.1681, 0.9995], ["Si", 0.496, 0.4973, 0.9973], ["Si", 0.6675, 0.8351, 0.9995], ["Si", 0.5044, 0.0062, 0.002], ["Si", 0.6633, 0.3332, 0.0007], ["Si", 0.833, 0.6705, 0.9994], ["Si", 0.8317, 0.1669, 0.0022], ["C", 0.1676, 0.6694, 0.0125], ["C", 0.3322, 0.9997, 0.0125], ["C", 0.1662, 0.1685, 0.0137], ["C", 0.3333, 0.5032, 0.0124], ["C", 0.5016, 0.8365, 0.0141], ["C", 0.499, 0.3352, 0.0135], ["C", 0.6638, 0.6652, 0.012], ["C", 0.8334, 0.0006, 0.0137], ["C", 0.6678, 0.1707, 0.0154], ["C", 0.8324, 0.5021, 0.0132], ["C", 0.9996, 0.8348, 0.0139], ["C", 0.0017, 0.3348, 0.0136], ["Si", 0.1676, 0.668, 0.0545], ["Si", 0.3327, 0.0002, 0.0536], ["Si", 0.1669, 0.167, 0.0539], ["Si", 0.3342, 0.5006, 0.0533], ["Si", 0.5007, 0.8336, 0.0542], ["Si", 0.4993, 0.3337, 0.0537], ["Si", 0.6656, 0.6662, 0.0532], ["Si", 0.833, 0.9993, 0.0541], ["Si", 0.6662, 0.1668, 0.055], ["Si", 0.8325, 0.5006, 0.0547], ["Si", 0.0, 0.8342, 0.054], ["Si", 0.0008, 0.3331, 0.0549], ["C", 0.1667, 0.5, 0.0674], ["C", 0.3333, 0.8333, 0.0674], ["C", 0.1667, 1.0, 0.0674], ["C", 0.3333, 0.3333, 0.0674], ["C", 0.5, 0.6667, 0.0674], ["C", 0.5, 0.1667, 0.0674], ["C", 0.6667, 0.5, 0.0674], ["C", 0.8333, 0.8333, 0.0674], ["C", 0.6667, 1.0, 0.0674], ["C", 0.8333, 0.3333, 0.0674], ["C", 0.0, 0.6667, 0.0674], ["C", 0.0, 0.1667, 0.0674], ["Si", 0.1667, 0.5, 0.108], ["Si", 0.3333, 0.8333, 0.108], ["Si", 0.1667, 1.0, 0.108], ["Si", 0.3333, 0.3333, 0.108], ["Si", 0.5, 0.6667, 0.108], ["Si", 0.5, 0.1667, 0.108], ["Si", 0.6667, 0.5, 0.108], ["Si", 0.8333, 0.8333, 0.108], ["Si", 0.6667, 1.0, 0.108], ["Si", 0.8333, 0.3333, 0.108], ["Si", 0.0, 0.6667, 0.108], ["Si", 0.0, 0.1667, 0.108], ["C", 0.1667, 0.6667, 0.1215], ["C", 0.3333, 0.0, 0.1215], ["C", 0.1667, 0.1667, 0.1215], ["C", 0.3333, 0.5, 0.1215], ["C", 0.5, 0.8333, 0.1215], ["C", 0.5, 0.3333, 0.1215], ["C", 0.6667, 0.6667, 0.1215], ["C", 0.8333, 0.0, 0.1215], ["C", 0.6667, 0.1667, 0.1215], ["C", 0.8333, 0.5, 0.1215], ["C", 0.0, 0.8333, 0.1215], ["C", 0.0, 0.3333, 0.1215], ["Si", 0.1667, 0.6667, 0.162], ["Si", 0.3333, 0.0, 0.162], ["Si", 0.1667, 0.1667, 0.162], ["Si", 0.3333, 0.5, 0.162], ["Si", 0.5, 0.8333, 0.162], ["Si", 0.5, 0.3333, 0.162], ["Si", 0.6667, 0.6667, 0.162], ["Si", 0.8333, 0.0, 0.162], ["Si", 0.6667, 0.1667, 0.162], ["Si", 0.8333, 0.5, 0.162], ["Si", 0.0, 0.8333, 0.162], ["Si", 0.0, 0.3333, 0.162], ["C", 1.0, 0.5, 0.1753], ["C", 0.1667, 0.8333, 0.1753], ["C", 0.0, 0.0, 0.1753], ["C", 0.1667, 0.3333, 0.1753], ["C", 0.3333, 0.6667, 0.1753], ["C", 0.3333, 0.1667, 0.1753], ["C", 0.5, 0.5, 0.1753], ["C", 0.6667, 0.8333, 0.1753], ["C", 0.5, 1.0, 0.1753], ["C", 0.6667, 0.3333, 0.1753], ["C", 0.8333, 0.6667, 0.1753], ["C", 0.8333, 0.1667, 0.1753], ["Si", 1.0, 0.5, 0.2159], ["Si", 0.1667, 0.8333, 0.2159], ["Si", 0.0, 0.0, 0.2159], ["Si", 0.1667, 0.3333, 0.2159], ["Si", 0.3333, 0.6667, 0.2159], ["Si", 0.3333, 0.1667, 0.2159], ["Si", 0.5, 0.5, 0.2159], ["Si", 0.6667, 0.8333, 0.2159], ["Si", 0.5, 1.0, 0.2159], ["Si", 0.6667, 0.3333, 0.2159], ["Si", 0.8333, 0.6667, 0.2159], ["Si", 0.8333, 0.1667, 0.2159], ["C", 0.1667, 0.6667, 0.2295], ["C", 0.3333, 0.0, 0.2295], ["C", 0.1667, 0.1667, 0.2295], ["C", 0.3333, 0.5, 0.2295], ["C", 0.5, 0.8333, 0.2295], ["C", 0.5, 0.3333, 0.2295], ["C", 0.6667, 0.6667, 0.2295], ["C", 0.8333, 0.0, 0.2295], ["C", 0.6667, 0.1667, 0.2295], ["C", 0.8333, 0.5, 0.2295], ["C", 0.0, 0.8333, 0.2295], ["C", 0.0, 0.3333, 0.2295], ["H", 0.1667, 0.6667, 0.2524], ["H", 0.3333, 0.0, 0.2524], ["H", 0.1667, 0.1667, 0.2524], ["H", 0.3333, 0.5, 0.2524], ["H", 0.5, 0.8333, 0.2524], ["H", 0.5, 0.3333, 0.2524], ["H", 0.6667, 0.6667, 0.2524], ["H", 0.8333, 0.0, 0.2524], ["H", 0.6667, 0.1667, 0.2524], ["H", 0.8333, 0.5, 0.2524], ["H", 0.0, 0.8333, 0.2524], ["H", 0.0, 0.3333, 0.2524], ["O", 0.6652, 0.3309, 0.7097], ["Ba", 0.1384, 0.2053, 0.7597], ["O", 0.4729, 0.3766, 0.6738], ["O", 0.6168, 0.2139, 0.827], ["Ba", 0.9416, 0.1465, 0.9211], ["O", 0.8556, 0.9505, 0.7678], ["Al", 0.5683, 0.2556, 0.7937], ["O", 0.6376, 0.9802, 0.7985], ["O", 0.6458, 0.3199, 0.624], ["O", 0.7414, 0.9266, 0.7106], ["O", 0.0366, 0.0539, 0.8732], ["O", 0.8119, 0.6555, 0.622], ["Al", 0.9917, 0.8359, 0.9496], ["O", 0.9925, 0.4178, 0.6774], ["O", 0.7354, 0.1817, 0.678], ["Al", 0.7231, 0.8787, 0.7949], ["Al", 0.8901, 0.4107, 0.757], ["O", 0.4806, 0.1352, 0.6629], ["Al", 0.5454, 0.8538, 0.8826], ["Al", 0.6916, 0.7581, 0.6949], ["O", 0.5049, 0.0067, 0.6235], ["O", 0.338, 0.227, 0.8546], ["O", 0.8243, 0.8918, 0.8257], ["Al", 0.6893, 0.1905, 0.9504], ["O", 0.8271, 0.1409, 0.8473], ["Al", 0.3953, 0.685, 0.657], ["O", 0.3451, 0.6698, 0.6217], ["Ba", 0.2128, 0.6169, 0.7212], ["Al", 0.4988, 0.2419, 0.6931], ["O", 0.0074, 0.7688, 0.8526], ["O", 0.6211, 0.6886, 0.7887], ["O", 0.1432, 0.8258, 0.9639], ["O", 0.2378, 0.9379, 0.8889], ["Al", 0.8572, 0.9958, 0.8558], ["O", 0.3351, 0.1897, 0.6227], ["Al", 0.4906, 0.3853, 0.8427], ["O", 0.3505, 0.7054, 0.9647], ["O", 0.7335, 0.2044, 0.9156], ["Al", 0.2042, 0.5964, 0.7955], ["O", 0.7283, 0.8914, 0.8836], ["O", 0.1749, 0.2086, 0.6721], ["O", 0.9393, 0.5198, 0.7258], ["Al", 0.8418, 0.3416, 0.7024], ["O", 0.8118, 0.7745, 0.6683], ["Al", 0.3148, 0.3144, 0.9475], ["O", 0.2016, 0.8567, 0.6238], ["Al", 0.4649, 0.542, 0.8012], ["O", 0.9624, 0.8173, 0.9132], ["Ba", 0.6156, 0.0486, 0.7387], ["Ba", 0.9852, 0.678, 0.6646], ["Al", 0.208, 0.2346, 0.8762], ["O", 0.6669, 0.3252, 0.9663], ["O", 0.3544, 0.8101, 0.6722], ["O", 0.4371, 0.5215, 0.8388], ["Ba", 0.8922, 0.0748, 0.6666], ["O", 0.8429, 0.6796, 0.9648], ["O", 0.403, 0.6709, 0.8821], ["Al", 0.2988, 0.5412, 0.856], ["O", 0.2024, 0.9693, 0.6711], ["O", 0.4721, 0.4742, 0.9625], ["Al", 0.1804, 0.0911, 0.6471], ["O", 0.1519, 0.9676, 0.785], ["O", 0.1652, 0.3725, 0.8703], ["O", 0.9956, 0.9896, 0.9651], ["O", 0.272, 0.2657, 0.9122], ["O", 0.3124, 0.4225, 0.7219], ["Al", 0.6538, 0.1665, 0.6443], ["Al", 0.5128, 0.8548, 0.951], ["O", 0.0201, 0.4808, 0.7853], ["Ba", 0.2115, 0.7179, 0.9131], ["O", 0.0294, 0.0116, 0.6242], ["O", 0.2654, 0.5067, 0.6683], ["O", 0.3056, 0.5124, 0.7852], ["Ba", 0.9048, 0.4127, 0.8417], ["O", 0.7525, 0.7074, 0.7257], ["Al", 0.2057, 0.0051, 0.7095], ["O", 0.8701, 0.2602, 0.7359], ["Al", 0.0594, 0.8917, 0.8808], ["O", 0.5021, 0.3834, 0.803], ["Al", 0.682, 0.6918, 0.6402], ["O", 0.262, 0.7724, 0.7821], ["O", 0.0223, 0.5128, 0.6236], ["Al", 0.497, 0.3391, 0.6381], ["O", 0.5257, 0.9614, 0.857], ["Ba", 0.5711, 0.4664, 0.742], ["O", 0.5258, 0.5079, 0.6228], ["O", 0.04, 0.9898, 0.7207], ["Al", 0.6533, 0.0698, 0.8307], ["Al", 0.3473, 0.9438, 0.6509], ["O", 0.6715, 0.8298, 0.622], ["O", 0.8041, 0.1747, 0.623], ["Al", 0.305, 0.3773, 0.686], ["Ba", 0.4955, 0.1622, 0.892], ["O", 0.5323, 0.0202, 0.9665], ["O", 0.3299, 0.1756, 0.9651], ["O", 0.7263, 0.3689, 0.7746], ["O", 0.6323, 0.4404, 0.8667], ["Ba", 0.2863, 0.9224, 0.8322], ["O", 0.4446, 0.0954, 0.7763], ["O", 0.3575, 0.1752, 0.7174], ["O", 0.6568, 0.8393, 0.9646], ["O", 0.169, 0.328, 0.9643], ["Al", 0.0992, 0.4356, 0.6471], ["Al", 0.8617, 0.8967, 0.7333], ["Ba", 0.9257, 0.749, 0.7996], ["O", 0.207, 0.6037, 0.8338], ["O", 0.8294, 0.1767, 0.9678], ["O", 0.4936, 0.8894, 0.9164], ["Ba", 0.6797, 0.6318, 0.9028], ["Al", 0.2754, 0.9351, 0.7666], ["O", 0.1397, 0.3306, 0.6231], ["O", 0.5484, 0.6823, 0.6704], ["O", 0.2496, 0.8923, 0.7298]]}, "structure_after_r2scan": {"lattice_angstrom": [[9.228, 5.328, 0.0], [-9.228, 5.328, 0.0], [0.0, 0.0, 46.638]], "sites_fractional": [["Si", 0.0053, 0.5018, 0.5884], ["Si", 0.1732, 0.8351, 0.5886], ["Si", 0.0036, 0.9995, 0.5889], ["Si", 0.1603, 0.3316, 0.5882], ["Si", 0.3367, 0.6664, 0.5874], ["Si", 0.3307, 0.1677, 0.5858], ["Si", 0.5028, 0.5021, 0.5865], ["Si", 0.6683, 0.8341, 0.5873], ["Si", 0.5003, 0.9981, 0.5873], ["Si", 0.6669, 0.3313, 0.5872], ["Si", 0.8317, 0.664, 0.5873], ["Si", 0.8298, 0.1678, 0.5884], ["C", 0.1699, 0.6681, 0.5743], ["C", 0.3352, 0.0025, 0.5742], ["C", 0.1652, 0.1671, 0.574], ["C", 0.3327, 0.497, 0.5746], ["C", 0.5017, 0.834, 0.5738], ["C", 0.5009, 0.3336, 0.5741], ["C", 0.6672, 0.6673, 0.5731], ["C", 0.8366, 0.0023, 0.5755], ["C", 0.6646, 0.1656, 0.5737], ["C", 0.8348, 0.4982, 0.575], ["C", 0.0021, 0.8318, 0.5753], ["C", 0.997, 0.3329, 0.574], ["Si", 0.167, 0.6669, 0.534], ["Si", 0.3335, 0.0001, 0.5336], ["Si", 0.1658, 0.1667, 0.5337], ["Si", 0.333, 0.4992, 0.5339], ["Si", 0.5003, 0.8335, 0.5336], ["Si", 0.5002, 0.3333, 0.5334], ["Si", 0.6665, 0.6669, 0.5333], ["Si", 0.8344, 0.0008, 0.5343], ["Si", 0.6664, 0.1665, 0.5335], ["Si", 0.8339, 0.4993, 0.534], ["Si", 0.0005, 0.833, 0.5343], ["Si", 0.9991, 0.3331, 0.5339], ["C", 0.1667, 0.5, 0.5202], ["C", 0.3333, 0.8333, 0.5202], ["C", 0.1667, 1.0, 0.5202], ["C", 0.3333, 0.3333, 0.5202], ["C", 0.5, 0.6667, 0.5202], ["C", 0.5, 0.1667, 0.5202], ["C", 0.6667, 0.5, 0.5202], ["C", 0.8333, 0.8333, 0.5202], ["C", 0.6667, 1.0, 0.5202], ["C", 0.8333, 0.3333, 0.5202], ["C", 0.0, 0.6667, 0.5202], ["C", 0.0, 0.1667, 0.5202], ["Si", 0.1667, 0.5, 0.4796], ["Si", 0.3333, 0.8333, 0.4796], ["Si", 0.1667, 1.0, 0.4796], ["Si", 0.3333, 0.3333, 0.4796], ["Si", 0.5, 0.6667, 0.4796], ["Si", 0.5, 0.1667, 0.4796], ["Si", 0.6667, 0.5, 0.4796], ["Si", 0.8333, 0.8333, 0.4796], ["Si", 0.6667, 1.0, 0.4796], ["Si", 0.8333, 0.3333, 0.4796], ["Si", 0.0, 0.6667, 0.4796], ["Si", 0.0, 0.1667, 0.4796], ["C", 0.1667, 0.6667, 0.4661], ["C", 0.3333, 0.0, 0.4661], ["C", 0.1667, 0.1667, 0.4661], ["C", 0.3333, 0.5, 0.4661], ["C", 0.5, 0.8333, 0.4661], ["C", 0.5, 0.3333, 0.4661], ["C", 0.6667, 0.6667, 0.4661], ["C", 0.8333, 0.0, 0.4661], ["C", 0.6667, 0.1667, 0.4661], ["C", 0.8333, 0.5, 0.4661], ["C", 0.0, 0.8333, 0.4661], ["C", 0.0, 0.3333, 0.4661], ["Si", 0.1667, 0.6667, 0.4256], ["Si", 0.3333, 0.0, 0.4256], ["Si", 0.1667, 0.1667, 0.4256], ["Si", 0.3333, 0.5, 0.4256], ["Si", 0.5, 0.8333, 0.4256], ["Si", 0.5, 0.3333, 0.4256], ["Si", 0.6667, 0.6667, 0.4256], ["Si", 0.8333, 0.0, 0.4256], ["Si", 0.6667, 0.1667, 0.4256], ["Si", 0.8333, 0.5, 0.4256], ["Si", 0.0, 0.8333, 0.4256], ["Si", 0.0, 0.3333, 0.4256], ["C", 1.0, 0.5, 0.4123], ["C", 0.1667, 0.8333, 0.4123], ["C", 0.0, 0.0, 0.4123], ["C", 0.1667, 0.3333, 0.4123], ["C", 0.3333, 0.6667, 0.4123], ["C", 0.3333, 0.1667, 0.4123], ["C", 0.5, 0.5, 0.4123], ["C", 0.6667, 0.8333, 0.4123], ["C", 0.5, 1.0, 0.4123], ["C", 0.6667, 0.3333, 0.4123], ["C", 0.8333, 0.6667, 0.4123], ["C", 0.8333, 0.1667, 0.4123], ["Si", 1.0, 0.5, 0.3716], ["Si", 0.1667, 0.8333, 0.3716], ["Si", 0.0, 0.0, 0.3716], ["Si", 0.1667, 0.3333, 0.3716], ["Si", 0.3333, 0.6667, 0.3716], ["Si", 0.3333, 0.1667, 0.3716], ["Si", 0.5, 0.5, 0.3716], ["Si", 0.6667, 0.8333, 0.3716], ["Si", 0.5, 1.0, 0.3716], ["Si", 0.6667, 0.3333, 0.3716], ["Si", 0.8333, 0.6667, 0.3716], ["Si", 0.8333, 0.1667, 0.3716], ["C", 0.1667, 0.6667, 0.3581], ["C", 0.3333, 0.0, 0.3581], ["C", 0.1667, 0.1667, 0.3581], ["C", 0.3333, 0.5, 0.3581], ["C", 0.5, 0.8333, 0.3581], ["C", 0.5, 0.3333, 0.3581], ["C", 0.6667, 0.6667, 0.3581], ["C", 0.8333, 0.0, 0.3581], ["C", 0.6667, 0.1667, 0.3581], ["C", 0.8333, 0.5, 0.3581], ["C", 0.0, 0.8333, 0.3581], ["C", 0.0, 0.3333, 0.3581], ["H", 0.1667, 0.6667, 0.3352], ["H", 0.3333, 0.0, 0.3352], ["H", 0.1667, 0.1667, 0.3352], ["H", 0.3333, 0.5, 0.3352], ["H", 0.5, 0.8333, 0.3352], ["H", 0.5, 0.3333, 0.3352], ["H", 0.6667, 0.6667, 0.3352], ["H", 0.8333, 0.0, 0.3352], ["H", 0.6667, 0.1667, 0.3352], ["H", 0.8333, 0.5, 0.3352], ["H", 0.0, 0.8333, 0.3352], ["H", 0.0, 0.3333, 0.3352], ["Si", 0.9984, 0.4989, 0.0076], ["Si", 0.1628, 0.832, 0.9989], ["Si", 0.9995, 0.9984, 0.9997], ["Si", 0.1664, 0.3315, 0.9991], ["Si", 0.3361, 0.6693, 0.9994], ["Si", 0.3316, 0.1654, 0.9991], ["Si", 0.4933, 0.4933, 0.9965], ["Si", 0.6672, 0.8332, 0.9991], ["Si", 0.5034, 0.0037, 0.0013], ["Si", 0.663, 0.3311, 0.0002], ["Si", 0.8312, 0.6666, 0.9995], ["Si", 0.8315, 0.1653, 0.0016], ["C", 0.167, 0.6669, 0.0128], ["C", 0.332, 0.9977, 0.0123], ["C", 0.165, 0.1654, 0.0135], ["C", 0.3321, 0.5005, 0.0122], ["C", 0.5011, 0.8347, 0.0138], ["C", 0.4984, 0.3328, 0.0131], ["C", 0.6621, 0.6627, 0.0116], ["C", 0.8334, 0.999, 0.0133], ["C", 0.6668, 0.1682, 0.0149], ["C", 0.8311, 0.4995, 0.0134], ["C", 0.9986, 0.8318, 0.0139], ["C", 0.0006, 0.3326, 0.0137], ["Si", 0.1673, 0.6673, 0.0545], ["Si", 0.3327, 0.9999, 0.0534], ["Si", 0.1667, 0.1664, 0.0536], ["Si", 0.3341, 0.5001, 0.0531], ["Si", 0.5007, 0.8334, 0.0539], ["Si", 0.4993, 0.3333, 0.0534], ["Si", 0.6651, 0.6657, 0.0529], ["Si", 0.8329, 0.9991, 0.0538], ["Si", 0.6658, 0.1663, 0.0546], ["Si", 0.8322, 0.5, 0.0547], ["Si", 0.9999, 0.8337, 0.0539], ["Si", 0.0006, 0.3327, 0.0549], ["C", 0.1667, 0.5, 0.0674], ["C", 0.3333, 0.8333, 0.0674], ["C", 0.1667, 1.0, 0.0674], ["C", 0.3333, 0.3333, 0.0674], ["C", 0.5, 0.6667, 0.0674], ["C", 0.5, 0.1667, 0.0674], ["C", 0.6667, 0.5, 0.0674], ["C", 0.8333, 0.8333, 0.0674], ["C", 0.6667, 1.0, 0.0674], ["C", 0.8333, 0.3333, 0.0674], ["C", 0.0, 0.6667, 0.0674], ["C", 0.0, 0.1667, 0.0674], ["Si", 0.1667, 0.5, 0.108], ["Si", 0.3333, 0.8333, 0.108], ["Si", 0.1667, 1.0, 0.108], ["Si", 0.3333, 0.3333, 0.108], ["Si", 0.5, 0.6667, 0.108], ["Si", 0.5, 0.1667, 0.108], ["Si", 0.6667, 0.5, 0.108], ["Si", 0.8333, 0.8333, 0.108], ["Si", 0.6667, 1.0, 0.108], ["Si", 0.8333, 0.3333, 0.108], ["Si", 0.0, 0.6667, 0.108], ["Si", 0.0, 0.1667, 0.108], ["C", 0.1667, 0.6667, 0.1215], ["C", 0.3333, 0.0, 0.1215], ["C", 0.1667, 0.1667, 0.1215], ["C", 0.3333, 0.5, 0.1215], ["C", 0.5, 0.8333, 0.1215], ["C", 0.5, 0.3333, 0.1215], ["C", 0.6667, 0.6667, 0.1215], ["C", 0.8333, 0.0, 0.1215], ["C", 0.6667, 0.1667, 0.1215], ["C", 0.8333, 0.5, 0.1215], ["C", 0.0, 0.8333, 0.1215], ["C", 0.0, 0.3333, 0.1215], ["Si", 0.1667, 0.6667, 0.162], ["Si", 0.3333, 0.0, 0.162], ["Si", 0.1667, 0.1667, 0.162], ["Si", 0.3333, 0.5, 0.162], ["Si", 0.5, 0.8333, 0.162], ["Si", 0.5, 0.3333, 0.162], ["Si", 0.6667, 0.6667, 0.162], ["Si", 0.8333, 0.0, 0.162], ["Si", 0.6667, 0.1667, 0.162], ["Si", 0.8333, 0.5, 0.162], ["Si", 0.0, 0.8333, 0.162], ["Si", 0.0, 0.3333, 0.162], ["C", 1.0, 0.5, 0.1753], ["C", 0.1667, 0.8333, 0.1753], ["C", 0.0, 0.0, 0.1753], ["C", 0.1667, 0.3333, 0.1753], ["C", 0.3333, 0.6667, 0.1753], ["C", 0.3333, 0.1667, 0.1753], ["C", 0.5, 0.5, 0.1753], ["C", 0.6667, 0.8333, 0.1753], ["C", 0.5, 1.0, 0.1753], ["C", 0.6667, 0.3333, 0.1753], ["C", 0.8333, 0.6667, 0.1753], ["C", 0.8333, 0.1667, 0.1753], ["Si", 1.0, 0.5, 0.2159], ["Si", 0.1667, 0.8333, 0.2159], ["Si", 0.0, 0.0, 0.2159], ["Si", 0.1667, 0.3333, 0.2159], ["Si", 0.3333, 0.6667, 0.2159], ["Si", 0.3333, 0.1667, 0.2159], ["Si", 0.5, 0.5, 0.2159], ["Si", 0.6667, 0.8333, 0.2159], ["Si", 0.5, 1.0, 0.2159], ["Si", 0.6667, 0.3333, 0.2159], ["Si", 0.8333, 0.6667, 0.2159], ["Si", 0.8333, 0.1667, 0.2159], ["C", 0.1667, 0.6667, 0.2295], ["C", 0.3333, 0.0, 0.2295], ["C", 0.1667, 0.1667, 0.2295], ["C", 0.3333, 0.5, 0.2295], ["C", 0.5, 0.8333, 0.2295], ["C", 0.5, 0.3333, 0.2295], ["C", 0.6667, 0.6667, 0.2295], ["C", 0.8333, 0.0, 0.2295], ["C", 0.6667, 0.1667, 0.2295], ["C", 0.8333, 0.5, 0.2295], ["C", 0.0, 0.8333, 0.2295], ["C", 0.0, 0.3333, 0.2295], ["H", 0.1667, 0.6667, 0.2524], ["H", 0.3333, 0.0, 0.2524], ["H", 0.1667, 0.1667, 0.2524], ["H", 0.3333, 0.5, 0.2524], ["H", 0.5, 0.8333, 0.2524], ["H", 0.5, 0.3333, 0.2524], ["H", 0.6667, 0.6667, 0.2524], ["H", 0.8333, 0.0, 0.2524], ["H", 0.6667, 0.1667, 0.2524], ["H", 0.8333, 0.5, 0.2524], ["H", 0.0, 0.8333, 0.2524], ["H", 0.0, 0.3333, 0.2524], ["O", 0.6612, 0.3226, 0.7079], ["Ba", 0.1353, 0.1707, 0.7619], ["O", 0.4638, 0.3641, 0.6737], ["O", 0.6063, 0.1728, 0.8278], ["Ba", 0.9128, 0.0977, 0.9214], ["O", 0.8521, 0.9099, 0.769], ["Al", 0.5553, 0.2179, 0.7951], ["O", 0.6311, 0.9461, 0.797], ["O", 0.6428, 0.313, 0.6237], ["O", 0.7343, 0.9025, 0.7121], ["O", 0.0234, 0.0205, 0.8735], ["O", 0.8105, 0.6509, 0.6217], ["Al", 0.9903, 0.8244, 0.9498], ["O", 0.9818, 0.4038, 0.677], ["O", 0.7257, 0.1631, 0.6777], ["Al", 0.7123, 0.8402, 0.7946], ["Al", 0.8773, 0.3755, 0.7577], ["O", 0.4763, 0.129, 0.6617], ["Al", 0.5323, 0.8131, 0.8829], ["Al", 0.6835, 0.7368, 0.6951], ["O", 0.5036, 0.0004, 0.6229], ["O", 0.3218, 0.1978, 0.8553], ["O", 0.8037, 0.8456, 0.8264], ["Al", 0.6892, 0.1882, 0.95], ["O", 0.8138, 0.096, 0.8474], ["Al", 0.389, 0.6744, 0.6571], ["O", 0.3463, 0.6642, 0.6215], ["Ba", 0.1998, 0.5921, 0.7216], ["Al", 0.4922, 0.2298, 0.6926], ["O", 0.998, 0.737, 0.8535], ["O", 0.6071, 0.6503, 0.7878], ["O", 0.1422, 0.8178, 0.964], ["O", 0.2311, 0.9083, 0.8883], ["Al", 0.8414, 0.9504, 0.8564], ["O", 0.3305, 0.1841, 0.6223], ["Al", 0.4769, 0.3554, 0.8444], ["O", 0.3483, 0.6999, 0.9648], ["O", 0.73, 0.194, 0.915], ["Al", 0.1938, 0.5571, 0.7947], ["O", 0.7146, 0.8489, 0.8848], ["O", 0.1668, 0.1991, 0.6717], ["O", 0.9301, 0.4933, 0.7279], ["Al", 0.8325, 0.3235, 0.7024], ["O", 0.8062, 0.7631, 0.6682], ["Al", 0.304, 0.3039, 0.9471], ["O", 0.2002, 0.8527, 0.6232], ["Al", 0.4539, 0.5055, 0.802], ["O", 0.9581, 0.7951, 0.9138], ["Ba", 0.6019, 0.023, 0.7378], ["Ba", 0.9823, 0.6694, 0.6642], ["Al", 0.1905, 0.2045, 0.8763], ["O", 0.6697, 0.325, 0.9656], ["O", 0.3507, 0.8022, 0.6716], ["O", 0.4282, 0.4939, 0.8395], ["Ba", 0.8823, 0.0566, 0.6673], ["O", 0.8399, 0.67, 0.9648], ["O", 0.3829, 0.6343, 0.8835], ["Al", 0.2868, 0.5105, 0.856], ["O", 0.1996, 0.9609, 0.6708], ["O", 0.4663, 0.4669, 0.9616], ["Al", 0.1765, 0.0832, 0.647], ["O", 0.1361, 0.92, 0.7859], ["O", 0.1454, 0.3385, 0.8671], ["O", 0.9926, 0.9791, 0.9647], ["O", 0.249, 0.2458, 0.9124], ["O", 0.3072, 0.4069, 0.7218], ["Al", 0.6505, 0.1575, 0.6438], ["Al", 0.5096, 0.8479, 0.9506], ["O", 0.0079, 0.4389, 0.7861], ["Ba", 0.202, 0.6928, 0.9142], ["O", 0.0267, 0.0058, 0.6238], ["O", 0.257, 0.4965, 0.6683], ["O", 0.2919, 0.468, 0.786], ["Ba", 0.9083, 0.3683, 0.8421], ["O", 0.7464, 0.68, 0.7244], ["Al", 0.2021, 0.9855, 0.7096], ["O", 0.8555, 0.2312, 0.7346], ["Al", 0.0525, 0.8634, 0.881], ["O", 0.4923, 0.3488, 0.8049], ["Al", 0.678, 0.6835, 0.6399], ["O", 0.251, 0.7296, 0.7796], ["O", 0.0212, 0.5076, 0.6234], ["Al", 0.4931, 0.3296, 0.6381], ["O", 0.5141, 0.9135, 0.8555], ["Ba", 0.5634, 0.4429, 0.7431], ["O", 0.5245, 0.5001, 0.6226], ["O", 0.035, 0.9667, 0.7208], ["Al", 0.6424, 0.0278, 0.8299], ["Al", 0.3444, 0.9362, 0.6504], ["O", 0.6708, 0.8237, 0.6219], ["O", 0.8036, 0.1698, 0.6229], ["Al", 0.2975, 0.3662, 0.6858], ["Ba", 0.4933, 0.1267, 0.8882], ["O", 0.5309, 0.0158, 0.9655], ["O", 0.3262, 0.17, 0.9647], ["O", 0.7104, 0.3284, 0.7748], ["O", 0.615, 0.4062, 0.869], ["Ba", 0.2706, 0.8723, 0.8319], ["O", 0.4291, 0.0578, 0.7776], ["O", 0.3543, 0.1549, 0.7176], ["O", 0.6577, 0.8388, 0.9641], ["O", 0.1639, 0.3227, 0.9643], ["Al", 0.0904, 0.423, 0.647], ["Al", 0.8564, 0.8678, 0.7336], ["Ba", 0.9069, 0.7037, 0.8003], ["O", 0.2006, 0.5759, 0.8329], ["O", 0.8305, 0.1763, 0.9671], ["O", 0.4891, 0.8684, 0.9154], ["Ba", 0.6741, 0.5914, 0.9071], ["Al", 0.2626, 0.8967, 0.7667], ["O", 0.1369, 0.3251, 0.6226], ["O", 0.5426, 0.6707, 0.6699], ["O", 0.2427, 0.8688, 0.7294]]}, "definitions": "The barrier for holes is the channel's valence edge less the insulator's, and that for electrons is the insulator's conduction edge less the channel's. By our own rule, the glass's valence edge passes over one filled level for every 20 anions, which in oxides usually puts it 0.2 to 0.7 eV under the highest, and with nitrogen can put it further. Its conduction edge passes over up to as many empty levels that are spread over fewer than ten atoms.", "run_times": ["r²SCAN and HSE06 on the channel's crystal (8 atoms): 8 s on 16 vCPUs (Intel Xeon).", "melt, quench and vibrations of the glass with PET-MAD, 6 runs (113 atoms): 2,068 to 2,404 s each on 4 vCPUs (AMD EPYC).", "r²SCAN relaxation of the glass in the DFT code, 6 runs (113 atoms): 82 to 566 s each on 16 vCPUs (AMD EPYC, Intel Xeon).", "levels of the glass in the DFT code, once with HSE06 and twice with dielectric-dependent PBE0, 6 runs (113 atoms): 191 to 812 s each on 16 vCPUs (AMD EPYC, Intel Xeon).", "melt and quench of the insulator on the channel with PET-MAD, 10 runs (281 atoms): 620 to 1,746 s each on 16 vCPUs (AMD EPYC, Intel Xeon).", "r²SCAN relaxation of the stack in the DFT code, 10 runs (377 atoms): 196 to 502 s each on 16 vCPUs (Intel Xeon)."]}